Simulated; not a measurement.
{"formula": "Cs2SiSe3", "space_group": "C2/m", "property": "effective masses", "method": {"name": "r²SCAN+rVV10 without spin–orbit coupling or phonons, as the bare bands' conductivity masses, averaged over each edge's carriers at 300 K", "program": "The DFT code and BoltzTraP2 26.3.1", "known_error": "In our tests against HSE06 with spin–orbit coupling, r²SCAN's mean masses were 8% off for the electrons of 12 semiconductors and 13% off for the holes of nine, which were mostly too light."}, "notes": ["A carrier's mass is the harmonic mean over directions.", "The distance to the next band is the least at one k-point, among the states within 0.1 eV of the edge.", "Coordinates of k are in the reciprocal axes of the conventional cell.", "The remaining notes are on the crystal's structure and ground state.", "The gap in r²SCAN+rVV10 is typically 20 to 30% too narrow, by our tests."], "structure": {"cell": {"a": 13.979, "b": 7.361, "c": 10.169, "beta": 123.95}, "sites": [["Cs", "4i", 0.0825, 0, 0.36], ["Cs", "4i", 0.2978, 0, 0.1821], ["Si", "4i", 0.387, 0, 0.822], ["Se", "4g", 0, 0.2654, 0], ["Se", "4i", 0.2118, 0, 0.776], ["Se", "4i", 0.3937, 0, 0.6092]], "relaxed_in": "r²SCAN+rVV10", "starting_structure": "a calculated one, made by putting other elements into a structure from the Materials Project or the Crystallography Open Database and relaxing it with the learned potential PET-OMat"}, "values": {"electron_mass_mₑ": 1.4, "electron_masses_by_direction_mₑ": {"at 19° from [101]": 0.83, "along b": 1.6, "at 2° from [10−1]": 3.4}, "electron_density_of_states_mass_mₑ": 1.6, "effective_density_of_conduction_states_at_300_K_per_cm3": 5.2e+19, "conduction_bottom_at": "zone-boundary point k = (1, 0, −0.5)", "distance_to_the_next_conduction_band_eV": 0.58, "hole_mass_mₑ": 2.9, "hole_masses_by_direction_mₑ": {"along b": 2.5, "at 11° from a": 2.9, "at 11° from the normal to the ab plane": 3.7}, "hole_density_of_states_mass_mₑ": 3.0, "effective_density_of_valence_states_at_300_K_per_cm3": 1.3e+20, "valence_top_at": "Γ", "distance_to_the_next_valence_band_eV": 0.0}, "ground_state": {"method": "r²SCAN+rVV10", "program": "dft", "energy_above_hull_meV_per_atom": 0, "magnetic_order": "none"}, "run_times": {"this_property": ["r²SCAN+rVV10 single point with band energies, 5 runs (12 atoms, 3×3×3 k-mesh): from 8 s (bands at 37 k-points) to 32 s (bands at 258 k-points) on 16 vCPUs, summing to 1.8 min.", "BoltzTraP2, band interpolation and Boltzmann transport (12 atoms, 7 bands, 520 irreducible k-points): 5 s on 4 vCPUs (AMD EPYC).", "Together these used 29 vCPU-minutes."]}}